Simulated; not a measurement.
{"formula": "HgSbI", "space_group": "C2/m", "property": "spin–orbit splittings at the band edges", "method": {"name": "r²SCAN with spin–orbit coupling", "program": "dft", "known_error": "In our tests on 11 semiconductors with no atom heavier than tellurium, r²SCAN's split-off energies were typically 5% under the measured ones (in Carrier and Wei, arXiv:cond-mat/0403409), while its gaps are usually too narrow, and its spin splittings have had only one test against measurement (Sakano et al., arXiv:1205.3005)."}, "notes": ["The bands, and so the gap, were made self-consistent with spin–orbit coupling, with no atom moved.", "The crystal has an inversion, which with time reversal keeps every level twofold, so no band's spins are split.", "Coordinates of k are in the reciprocal axes of the conventional cell."], "caution": "The crystal's structure or ground state is in some doubt; see the notes after the results.", "values": {"r²SCAN_gap_without_the_coupling_eV": 0.99, "r²SCAN_gap_with_the_coupling_eV": 0.94, "valence_top_at": "Γ", "conduction_bottom_at": "near k = (0.16, 0.45, −0.52)", "valence_spin_splitting_meV": 0, "valence_spin_splitting_coefficient_α_eV_Å": 0, "conduction_spin_splitting_meV": 0, "conduction_spin_splitting_coefficient_α_eV_Å": 0}, "structure": {"cell": {"a": 13.755, "b": 4.169, "c": 8.076, "beta": 114.31}, "sites": [["Hg", "4i", 0.1435, 0, 0.111], ["Sb", "4i", 0.1713, 0, 0.4616], ["I", "4i", 0.4027, 0, 0.1689]], "relaxed_in": "r²SCAN+rVV10", "starting_structure": "a calculated one from the Alexandria database"}, "ground_state": {"method": "r²SCAN+rVV10", "program": "dft", "energy_above_hull_meV_per_atom": 29, "magnetic_order": "none"}, "notes_on_the_results": {"notes": ["Without the coupling, neither edge is a threefold level that lies clear of the other bands, so no split-off energy is given.", "The remaining notes are on the crystal's structure and ground state.", "At its size, the gap in r²SCAN+rVV10 is typically 20 to 40% too narrow, by our tests, and can be under half the real one."]}, "run_times": {"this_property": ["r²SCAN single point, 2 runs (6 atoms): 9 s (48 k-points) and 22 s (200 k-points) on 4 vCPUs (Intel Xeon).", "r²SCAN single point with band energies, 6 runs (6 atoms, 48 k-points): from 10 s (bands at 11 k-points) to 28 s (bands at 88 k-points) on 4 vCPUs (Intel Xeon), summing to 1.7 min.", "r²SCAN+SOC single point with band energies (6 atoms, 48 k-points, with a search for the band edges over many further k-points): 21 s on 16 vCPUs (Intel Xeon).", "Together these used 14 vCPU-minutes."]}}